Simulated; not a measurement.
{"material": "amorphous B₀.₉Hf₀.₁O₀.₉₄N₀.₄ on 4H-SiC", "family": "amorphous insulators on GaN and silicon carbide", "design": {"channel": "4H-SiC", "host": "B", "guest": "Hf", "share": 0.1, "nitrogen": 0.3}, "what": "one cell of amorphous B₀.₉Hf₀.₁O₀.₉₄N₀.₄", "formula": "Hf6B51N23O54", "method": "Quenched from the melt with the learned potential PET-MAD, which also gave the vibrations, and relaxed with its cell in r²SCAN (our DFT code). The gap with vibrations is from one snapshot, so its difference from the gap at rest is noisy. A gap is at Γ. It passes over one filled level for every 20 anions, and up to as many empty ones that are spread over fewer than ten atoms. The optical permittivity is from r²SCAN in VASP.", "check_against_measurements": {"summary": "Barriers for holes were compared with 18 photoemission values from three groups, mostly of simple oxides on GaN. A change of insulator within one group's values was 0.63 eV off, against 1.03 eV for predicting no change, but among the metal oxides alone it was hardly better than predicting no change. Barriers for electrons failed the same check (1.6 eV off, no better than no change), and oxynitrides, the interface's own dipole and the other properties are unchecked.", "properties": {"barrier for holes": {"bar": "missed, with an error in a change of 0.63 eV, where 0.5 was allowed and predicting no change gives 1.03", "least_change_taken_as_resolved": "0.65 eV"}}, "failed": {"barrier for electrons": "an error in a change of 1.63 eV, against a bar of 0.50 and 1.60 for predicting no change"}}, "known_limit": "Against 12 measured cases on GaN and SiC, ten of this method's conduction edges were within about 0.8 eV, as often high as low. MgO's was about 3 eV too low, and that of an oxide of Al and Ti 1.5 eV too high. So a change in the barrier for electrons between insulators was no better than predicting none.", "caveats": ["By our own rule, a cell is partly crystallised if its cations' strongest Bragg peak is over half a perfect crystal's. Glassy ones have 0.15 to 0.4 of it, and some lie between.", "The hybrid's gaps of these glasses can miss those of real films by about 2 eV either way. Silica's is 9.9 eV against a measured 8.9 (Afanas'ev and Stesmans, 2000), and MgO's barriers on GaN are 2.3 eV for holes and 0.1 for electrons, against a measured 1.2 and 2.8 (Supardan and colleagues, 2019)."], "quench_ps": 13.8, "partly_crystallised": false, "density_g_cm3": 2.848, "optical_permittivity_zz": 2.697, "gap_ev": {"r2scan": 4.857, "hse06": 5.906, "dielectric_dependent_pbe0": 7.599, "dielectric_dependent_pbe0_with_vibrations": 7.539}, "cations": {"B": {"anions_around": 3.02, "median_bond_angstrom": 1.406}, "Hf": {"anions_around": 6.167, "median_bond_angstrom": 2.131}}, "largest_force_left_ev_angstrom": 0.041, "structure_from_learned_potential": {"lattice_angstrom": [[11.837, 0.0, 0.0], [0.0, 11.837, 0.0], [0.0, 0.0, 11.837]], "sites_fractional": [["O", 0.7751, 0.4509, 0.2977], ["B", 0.2699, 0.8018, 0.1795], ["O", 0.8281, 0.5249, 0.635], ["O", 0.6231, 0.7937, 0.5395], ["B", 0.5421, 0.6685, 0.9647], ["O", 0.5037, 0.2909, 0.7579], ["B", 0.2152, 0.0044, 0.2268], ["B", 0.7286, 0.9825, 0.1489], ["Hf", 0.7004, 0.7675, 0.1291], ["O", 0.1225, 0.9335, 0.9998], ["B", 0.083, 0.2854, 0.208], ["N", 0.1528, 0.9497, 0.8016], ["N", 0.967, 0.3936, 0.9403], ["N", 0.8133, 0.0947, 0.7295], ["Hf", 0.1324, 0.4713, 0.3954], ["O", 0.4626, 0.531, 0.7483], ["B", 0.0057, 0.7708, 0.402], ["Hf", 0.8755, 0.4565, 0.7803], ["B", 0.3484, 0.5317, 0.7707], ["O", 0.3155, 0.7437, 0.2684], ["B", 0.1997, 0.8376, 0.788], ["O", 0.2951, 0.9003, 0.4448], ["B", 0.0721, 0.9451, 0.1049], ["O", 0.9378, 0.0188, 0.2828], ["B", 0.2781, 0.4508, 0.9712], ["N", 0.9926, 0.8644, 0.1401], ["O", 0.7056, 0.2782, 0.7567], ["O", 0.9196, 0.5253, 0.1822], ["B", 0.3234, 0.6283, 0.2767], ["O", 0.4372, 0.2913, 0.2656], ["N", 0.7956, 0.8982, 0.1983], ["O", 0.9704, 0.5987, 0.8259], ["B", 0.1331, 0.0183, 0.7026], ["O", 0.9697, 0.3417, 0.6916], ["O", 0.9338, 0.8252, 0.3399], ["B", 0.8778, 0.1222, 0.6425], ["O", 0.3812, 0.7366, 0.5842], ["B", 0.7099, 0.1589, 0.7956], ["B", 0.5001, 0.4754, 0.6542], ["O", 0.4205, 0.8351, 0.8134], ["B", 0.5613, 0.9449, 0.2403], ["B", 0.5355, 0.2671, 0.3183], ["N", 0.0498, 0.7279, 0.9843], ["B", 0.088, 0.6652, 0.4952], ["B", 0.7248, 0.3594, 0.3489], ["B", 0.0076, 0.661, 0.9031], ["O", 0.1774, 0.2862, 0.8431], ["O", 0.6894, 0.6048, 0.5066], ["O", 0.0305, 0.6484, 0.3904], ["N", 0.1107, 0.0362, 0.1769], ["N", 0.3813, 0.2691, 0.5736], ["B", 0.1894, 0.5329, 0.6452], ["O", 0.5595, 0.1584, 0.3526], ["O", 0.8613, 0.2324, 0.024], ["O", 0.3441, 0.43, 0.06], ["B", 0.0676, 0.4204, 0.9899], ["N", 0.0266, 0.2037, 0.2796], ["B", 0.6095, 0.3328, 0.7266], ["B", 0.6211, 0.6928, 0.482], ["B", 0.8479, 0.5833, 0.1083], ["B", 0.2111, 0.3841, 0.7898], ["B", 0.9666, 0.7646, 0.0767], ["N", 0.1369, 0.5692, 0.542], ["B", 0.1304, 0.0014, 0.9083], ["O", 0.2921, 0.4002, 0.4307], ["O", 0.6051, 0.7835, 0.7422], ["O", 0.7499, 0.5332, 0.0707], ["O", 0.7457, 0.9085, 0.6567], ["O", 0.61, 0.6677, 0.2274], ["O", 0.787, 0.2806, 0.404], ["O", 0.6069, 0.4265, 0.659], ["O", 0.7643, 0.0824, 0.1013], ["B", 0.132, 0.8528, 0.5893], ["B", 0.5257, 0.6383, 0.2967], ["O", 0.7164, 0.1437, 0.9143], ["N", 0.4042, 0.069, 0.4663], ["Hf", 0.9478, 0.2542, 0.4237], ["O", 0.115, 0.116, 0.9149], ["B", 0.4372, 0.2388, 0.6816], ["O", 0.5807, 0.5594, 0.9639], ["O", 0.4253, 0.6841, 0.9483], ["O", 0.0421, 0.3092, 0.0978], ["N", 0.2048, 0.7967, 0.6736], ["N", 0.4278, 0.5689, 0.2732], ["O", 0.9322, 0.1398, 0.5524], ["O", 0.1717, 0.3508, 0.2452], ["O", 0.611, 0.3524, 0.3338], ["O", 0.4319, 0.4649, 0.5604], ["B", 0.9142, 0.9024, 0.2419], ["N", 0.8641, 0.7001, 0.0858], ["B", 0.392, 0.147, 0.5593], ["N", 0.2445, 0.7757, 0.8889], ["B", 0.9465, 0.3037, 0.0205], ["B", 0.0642, 0.3629, 0.6322], ["O", 0.5314, 0.694, 0.4056], ["O", 0.1614, 0.4758, 0.9997], ["N", 0.4245, 0.118, 0.6753], ["O", 0.1131, 0.9684, 0.6009], ["B", 0.7776, 0.1507, 0.0099], ["O", 0.0695, 0.3411, 0.5161], ["N", 0.2744, 0.5983, 0.7005], ["O", 0.4949, 0.93, 0.6576], ["O", 0.612, 0.7555, 0.987], ["N", 0.6093, 0.9401, 0.1409], ["B", 0.3676, 0.7637, 0.8891], ["B", 0.7254, 0.0072, 0.7052], ["B", 0.5172, 0.0441, 0.6979], ["O", 0.7709, 0.7127, 0.6561], ["B", 0.6925, 0.5282, 0.9684], ["O", 0.9684, 0.4209, 0.3465], ["B", 0.1745, 0.7607, 0.9882], ["B", 0.8864, 0.4672, 0.2756], ["B", 0.3667, 0.3779, 0.5174], ["N", 0.2965, 0.4498, 0.8487], ["N", 0.075, 0.7851, 0.5067], ["N", 0.5162, 0.9539, 0.3447], ["B", 0.6905, 0.8011, 0.6531], ["B", 0.0218, 0.0855, 0.2478], ["O", 0.2771, 0.9169, 0.1813], ["N", 0.6255, 0.0678, 0.741], ["B", 0.2909, 0.7099, 0.6479], ["N", 0.1619, 0.4202, 0.6855], ["B", 0.5108, 0.8421, 0.7439], ["Hf", 0.3396, 0.4183, 0.2288], ["B", 0.4962, 0.0683, 0.3833], ["O", 0.7452, 0.488, 0.8758], ["B", 0.7641, 0.6135, 0.6007], ["B", 0.3082, 0.0069, 0.4094], ["O", 0.2225, 0.7432, 0.0927], ["Hf", 0.4538, 0.8612, 0.4954], ["B", 0.1408, 0.1804, 0.8215], ["O", 0.2541, 0.0581, 0.3226], ["O", 0.133, 0.1349, 0.7143], ["O", 0.2277, 0.5597, 0.2798]]}, "structure_after_r2scan": {"lattice_angstrom": [[11.93, -0.211, -0.321], [-0.211, 11.839, 0.182], [-0.321, 0.182, 11.607]], "sites_fractional": [["O", 0.7835, 0.455, 0.2819], ["B", 0.2782, 0.8127, 0.1865], ["O", 0.8264, 0.533, 0.6539], ["O", 0.6268, 0.8058, 0.5626], ["B", 0.524, 0.6488, 0.963], ["O", 0.5199, 0.2982, 0.7646], ["B", 0.2209, 0.0115, 0.2286], ["B", 0.7082, 0.9667, 0.1349], ["Hf", 0.6973, 0.748, 0.131], ["O", 0.142, 0.921, 0.9995], ["B", 0.0975, 0.278, 0.2081], ["N", 0.1446, 0.9412, 0.7923], ["N", 0.9581, 0.3526, 0.9392], ["N", 0.8174, 0.1125, 0.7288], ["Hf", 0.1315, 0.4768, 0.3849], ["O", 0.4549, 0.5332, 0.7551], ["B", 0.0096, 0.7682, 0.3802], ["Hf", 0.8606, 0.4314, 0.7886], ["B", 0.3429, 0.532, 0.7789], ["O", 0.3275, 0.753, 0.2785], ["B", 0.1962, 0.8332, 0.7811], ["O", 0.2987, 0.9125, 0.4558], ["B", 0.0779, 0.944, 0.0969], ["O", 0.9352, 0.0188, 0.2601], ["B", 0.2675, 0.4452, 0.9753], ["N", 0.9857, 0.8739, 0.117], ["O", 0.7154, 0.2989, 0.7348], ["O", 0.9198, 0.5176, 0.1524], ["B", 0.3309, 0.6367, 0.2838], ["O", 0.4377, 0.2975, 0.2811], ["N", 0.7898, 0.8928, 0.1781], ["O", 0.9697, 0.5704, 0.847], ["B", 0.1267, 0.0133, 0.6913], ["O", 0.9585, 0.3383, 0.6831], ["O", 0.9369, 0.8217, 0.315], ["B", 0.8792, 0.1344, 0.6387], ["O", 0.3798, 0.7358, 0.5878], ["B", 0.7206, 0.1786, 0.7867], ["B", 0.4923, 0.4903, 0.659], ["O", 0.419, 0.8345, 0.8243], ["B", 0.5539, 0.9374, 0.2506], ["B", 0.5415, 0.2738, 0.325], ["N", 0.05, 0.729, 0.9816], ["B", 0.0919, 0.6648, 0.4807], ["B", 0.733, 0.3621, 0.3338], ["B", 0.0111, 0.6455, 0.9109], ["O", 0.1718, 0.277, 0.8406], ["O", 0.6998, 0.6268, 0.5184], ["O", 0.0346, 0.6463, 0.3697], ["N", 0.1155, 0.0337, 0.1714], ["N", 0.3868, 0.2781, 0.5789], ["B", 0.1833, 0.5338, 0.6454], ["O", 0.5705, 0.166, 0.3587], ["O", 0.8782, 0.1824, 0.06], ["O", 0.3363, 0.4388, 0.0701], ["B", 0.0642, 0.3783, 0.996], ["N", 0.0427, 0.195, 0.2782], ["B", 0.6145, 0.3527, 0.7229], ["B", 0.6283, 0.7111, 0.4978], ["B", 0.8442, 0.5886, 0.0933], ["B", 0.2032, 0.3802, 0.791], ["B", 0.9638, 0.7694, 0.0597], ["N", 0.1367, 0.5693, 0.5342], ["B", 0.1342, 0.9891, 0.9008], ["O", 0.2877, 0.4018, 0.4296], ["O", 0.6034, 0.7905, 0.7663], ["O", 0.7312, 0.5547, 0.0722], ["O", 0.7522, 0.9135, 0.6908], ["O", 0.6255, 0.6573, 0.2543], ["O", 0.7948, 0.2754, 0.3774], ["O", 0.6011, 0.4509, 0.6617], ["O", 0.7138, 0.0645, 0.066], ["B", 0.135, 0.853, 0.5748], ["B", 0.5336, 0.6429, 0.3137], ["O", 0.7423, 0.191, 0.9061], ["N", 0.4128, 0.0837, 0.4694], ["Hf", 0.9526, 0.2473, 0.4098], ["O", 0.1156, 0.1012, 0.91], ["B", 0.4468, 0.2458, 0.6892], ["O", 0.5669, 0.544, 0.9524], ["O", 0.4085, 0.6617, 0.9377], ["O", 0.0598, 0.2848, 0.0882], ["N", 0.2054, 0.797, 0.6653], ["N", 0.4323, 0.5778, 0.2869], ["O", 0.9278, 0.1362, 0.5445], ["O", 0.1749, 0.3573, 0.2434], ["O", 0.619, 0.3617, 0.3311], ["O", 0.4235, 0.4792, 0.5613], ["B", 0.9099, 0.9041, 0.2165], ["N", 0.8628, 0.7038, 0.0725], ["B", 0.4, 0.1576, 0.5635], ["N", 0.2395, 0.7746, 0.8869], ["B", 0.9471, 0.2645, 0.0223], ["B", 0.0528, 0.3645, 0.6282], ["O", 0.5371, 0.711, 0.4171], ["O", 0.1498, 0.4518, 0.992], ["N", 0.4325, 0.1249, 0.6831], ["O", 0.1116, 0.9668, 0.5859], ["B", 0.7754, 0.1422, 0.0083], ["O", 0.0602, 0.3444, 0.5102], ["N", 0.2682, 0.5997, 0.706], ["O", 0.497, 0.9358, 0.6701], ["O", 0.5878, 0.738, 0.999], ["N", 0.5942, 0.9154, 0.1525], ["B", 0.3587, 0.7555, 0.8891], ["B", 0.7313, 0.0174, 0.7193], ["B", 0.5234, 0.0507, 0.7071], ["O", 0.7646, 0.7147, 0.6929], ["B", 0.6791, 0.5226, 0.9672], ["O", 0.9747, 0.4117, 0.3206], ["B", 0.1724, 0.7779, 0.9899], ["B", 0.8918, 0.4624, 0.2518], ["B", 0.3646, 0.3861, 0.5204], ["N", 0.2914, 0.444, 0.8533], ["N", 0.0798, 0.7839, 0.4879], ["N", 0.5145, 0.9625, 0.3537], ["B", 0.6908, 0.8066, 0.6826], ["B", 0.0273, 0.0809, 0.2375], ["O", 0.2864, 0.9279, 0.1924], ["N", 0.634, 0.0791, 0.7479], ["B", 0.288, 0.71, 0.6481], ["N", 0.1513, 0.4208, 0.6857], ["B", 0.5101, 0.847, 0.7605], ["Hf", 0.343, 0.4254, 0.2408], ["B", 0.5022, 0.0769, 0.3893], ["O", 0.7386, 0.4731, 0.8889], ["B", 0.7657, 0.6246, 0.6244], ["B", 0.3144, 0.0191, 0.4159], ["O", 0.2291, 0.7549, 0.0975], ["Hf", 0.4548, 0.8623, 0.5029], ["B", 0.1364, 0.1712, 0.8154], ["O", 0.2565, 0.0694, 0.3255], ["O", 0.1267, 0.1294, 0.7055], ["O", 0.2334, 0.5685, 0.279]]}, "run_times": ["r²SCAN and HSE06 on the channel's crystal in our DFT code (8 atoms): 8 s on 16 vCPUs (Intel Xeon).", "melt, quench and vibrations of the glass with PET-MAD, 6 runs (134 atoms): 1,932 to 4,497 s each on 4 vCPUs (AMD EPYC, Intel Xeon).", "r²SCAN relaxation of the glass in our DFT code, 6 runs (134 atoms): 381 to 824 s each on 16 vCPUs (AMD EPYC, Intel Xeon).", "levels of the glass in our DFT code, once with HSE06 and twice with dielectric-dependent PBE0, 6 runs (134 atoms): 260 to 467 s each on 16 vCPUs (AMD EPYC).", "melt and quench of the insulator on the channel with PET-MAD, 10 runs (305 atoms): 695 to 1,688 s each on 16 vCPUs (AMD EPYC, Intel Xeon).", "r²SCAN relaxation of the stack in our DFT code, 10 runs (401 atoms): 182 to 498 s each on 16 vCPUs (AMD EPYC, Intel Xeon)."]}